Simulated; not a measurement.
{"formula": "Zn3Ta2O8", "space_group": "C2/c", "property": "large polarons", "method": {"name": "r²SCAN, by Fröhlich's model and Feynman's solution of it, from the band masses, the Born charges and the vibrations at Γ", "program": "dft", "known_error": "In our tests on six simple semiconductors and halides, the electrons' coupling lay within 20% of the value that follows from measurements in five (listed by Devreese, arXiv:cond-mat/0004497) and was half of it in CuCl (whose measured phonon we took from memory), and holes, edges of d or f bands and compounds of Pb, Bi or Po weren't tested."}, "notes": ["Spin–orbit coupling is left out. Where an edge is made of the levels of Ta, other than s levels, it can change that carrier's mass severalfold, and the other values change with the mass.", "Masses are in electron masses, at the polar phonons' energy from each band edge, and α is the Fröhlich coupling. The model leaves out short-range forces, which can trap a carrier whatever its α.", "Here k is in the reciprocal vectors of the cell that is given.", "The remaining notes are on the crystal's structure and ground state.", "In a wide-gap oxide of Ti, V, Nb, Ta, Mo or W, the gap in r²SCAN is typically 0 to 15% below the measured edge of absorption, by our tests."], "structure": {"cell": {"a": 8.865, "b": 8.411, "c": 9.504, "beta": 116.09}, "sites": [["Zn", "4e", 0, 0.2378, 0.25], ["Zn", "8f", 0.1579, 0.4778, 0.9954], ["Ta", "8f", 0.0813, 0.1424, 0.6272], ["O", "8f", 0.0401, 0.1014, 0.1045], ["O", "8f", 0.0547, 0.3639, 0.5905], ["O", "8f", 0.15, 0.1345, 0.8552], ["O", "8f", 0.1968, 0.3767, 0.3548]], "relaxed_in": "r²SCAN", "starting_structure": "a calculated one from the Materials Project"}, "values": {"electron_frohlich_coupling": 2.16, "electron_polaron_binding_meV": 160, "electron_polaron_mass_m_e": 1.4, "hole_frohlich_coupling": null, "hole_polaron_binding_meV": null, "hole_polaron_mass_m_e": null, "mean_longitudinal_polar_phonon_meV": 72}, "ground_state": {"method": "r²SCAN", "program": "dft", "energy_above_hull_meV_per_atom": 0, "magnetic_order": "none"}, "notes_on_the_results": {"notes": ["ε∞ is 4.16 and ε₀ is 13.9, and 1/ε∞ − 1/ε₀, as a mean over directions, is 0.167. The longitudinal polar modes that screen most lie between 37 and 99 meV.", "Electrons, at Γ: the conductivity mass is 0.86, and α uses ⟨√m⟩² = 0.83. Summed over the polar modes, α is 2.16, and with a mean phonon of 72 meV the length √(ħ/2mω) is 8.0 Å. The polaron is bound by 160 meV, and its mass is 1.4. By direction and band, the masses run from about 0.49 to 1.7 or more, so one mass stands for them only roughly.", "Holes, at a point near k = (0, 0.34, 0): the conductivity mass is 6.5, and α uses ⟨√m⟩² = 6.7. Summed over the polar modes, α is 6.08, and with a mean phonon of 72 meV the length √(ħ/2mω) is 2.8 Å. The polaron is bound by 493 meV, and its mass is 58. With the band's anisotropy, the coupling adds to the polaron's mass, to first order, as α = 6.89 would in a round band. By direction and band, the masses run from about 2.9 to 16 or more, so one mass stands for them only roughly. The polaron's binding and mass are unsure, since so strongly coupled a carrier may well trap itself and hop, which a large polaron's model doesn't describe. Many carriers would lie further from the edge than the band was followed, so the conductivity mass and the polaron's mass are rough. None of these numbers for the holes counts as a value, since in r²SCAN another valley at a point near k = (0, 0, 0.3), or a flat stretch of the band, lies within 0.05 eV of their edge, and the model leaves that out.", "Each band within 0.12 eV of an edge is calculated out to 0.4 Å⁻¹ from it, and interpolated smoothly between the calculated directions. The conductivity mass is from the carriers' mean squared speed in those bands, by Boltzmann's weights. Their kT is set to two fifths of the phonons' energy, so that a parabolic band's current would be carried at that energy.", "For the coupling and the range of masses, a band is taken as a parabola in each direction, which understates α and the polaron's mass where it flattens further out. Where it doesn't reach the phonons' energy, the parabola is fitted where it comes nearest to that, and is rough. In the coupling, a split-off band counts by its Boltzmann factor at 300 K, or is left out if it's over 0.04 eV away and flat in some direction. A polaron's mass is the conductivity mass times the factor that Feynman's whole solution gives for the ellipsoid that best fits its band."]}, "run_times": {"this_property": ["r²SCAN DFPT Γ-point phonons, permittivity and Born charges with their ground state (26 atoms, 32 k-points, 128-point k-mesh for the field's response in a reduced basis): 25 min on 16 vCPUs (AMD EPYC).", "r²SCAN single point with band energies, 4 runs (26 atoms, 32 k-points): from 6 s (bands at 15 k-points) to 83 s (bands at 196 k-points) on 16 vCPUs, summing to 1.9 min.", "r²SCAN single point with band energies, 2 runs (26 atoms, 32 k-points, bands at 15 k-points): 37 to 61 s each on 4 vCPUs (Intel Xeon).", "Together these used 7.3 vCPU-hours."]}}